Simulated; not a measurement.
{"formula": "NaCa2PbCl8", "space_group": "P2/m", "property": "magnetic ground state among collinear orders", "method": {"name": "r²SCAN+rVV10", "program": "dft", "known_error": "On insulators without a U in our tests, it told rightly whether a magnet has a net moment or is an antiferromagnet in 124 of 135, missed measured ordered moments by 0.4 μB on average, and gave an order to 9 of 22 that really have none. Its competing phases and elements may have used any of our builds. Put on one zero, their energies agreed within 0.13 meV per atom in nine of ten, but about one magnetic run in fifty ended in another state."}, "notes": ["The moments are spins alone, and a site's is that within a sphere whose radius is about 0.4 of its atom's shortest bond.", "A label such as Cl2 counts that element's sites, in the structure's order.", "The values with spin–orbit coupling rest on a further run, with no atom moved and the spins started along c. All the others leave it out."], "caution": "Some of these results are doubtful; see the notes after them.", "structure": {"cell": {"a": 6.154, "b": 8.235, "c": 6.484, "beta": 90.14}, "sites": [["Na", "1a", 0, 0, 0], ["Ca", "2l", 0.5, 0.2417, 0.5], ["Pb", "1b", 0, 0.5, 0], ["Cl", "2m", 0.2642, 0, 0.3386], ["Cl", "2n", 0.2568, 0.5, 0.3506], ["Cl", "4o", 0.2444, 0.2574, 0.8462]], "relaxed_in": "r²SCAN+rVV10", "starting_structure": "a calculated one from the Alexandria database"}, "values": {"magnetic_order": "antiferromagnetic", "kind_of_order_is_decided_in_this_method": true, "net_moment_μB_per_formula_unit": 0.0, "site_moments_μB": {"Pb": [0.17, -0.17], "Cl2": [0.06, -0.06], "Cl3": [0.11, -0.11]}, "with_spin_orbit": {"sizes_of_spin_moments_μB": {"Pb": 0.17}}, "without_it_on_the_same_k_points": {"sizes_of_spin_moments_μB": {"Pb": 0.17}}, "list_of_orders": [{"order": "the ground state's order (spins opposed in none of the Pb–Pb pairs at 6.15 Å, all at 6.48 Å and all at 8.23 Å)", "energy_meV_per_magnetic_atom": -3.5}, {"order": "spins opposed in none of the Pb–Pb pairs at 6.15 Å, all at 6.48 Å and none at 8.23 Å", "energy_meV_per_magnetic_atom": -3.2}, {"order": "spins opposed in all of the Pb–Pb pairs at 6.15 Å, none at 6.48 Å and all at 8.23 Å", "energy_meV_per_magnetic_atom": -2.6}, {"order": "spins opposed in all of the Pb–Pb pairs at 6.15 Å, none at 6.48 Å and none at 8.23 Å", "energy_meV_per_magnetic_atom": -2.4}, {"order": "parallel spins", "energy_meV_per_magnetic_atom": 0}]}, "ground_state": {"method": "r²SCAN+rVV10", "program": "dft", "energy_above_hull_meV_per_atom": 68}, "notes_on_the_results": {"notes": ["By their coarse meshes of k-points, the list's energies can be several meV off.", "Spins are parallel out to 3.99 Å, and opposed in all of the Cl3–Cl3 pairs at 4.24 Å and in none of the Cl3–Pb pairs at 5.16 Å. The spins form (011) layers 1.1 to 2.0 Å apart, three up and three down. With its spins parallel, the net moment is 0.94 μB per formula unit, which counts the spin outside the spheres too.", "This is the lowest state found from nine collinear starts. The list's distances and energies, per magnetic atom, are from rougher runs with fewer k-points, on the structure relaxed from parallel spins. With the full k-points, and relaxed only where that promised a gain, this state lies 3.3 meV per magnetic atom below parallel spins. Relaxing this order promised next to no gain, so its structure is the one to which the parallel start relaxed. The list leaves out further states, from −1.1 up. The atoms that count as magnetic here are all of the Pb and half of the Cl.", "In r²SCAN+rVV10, a gap as narrow as this crystal's is often half the real one, or less.", "By the formula's charges, its Pb has a partly filled s shell, so in the real crystal those ions may split into two valences, and have no moments. In our tests the lowest forms of BaBiO₃, SrBiO₃ and BiO₂ had two Bi sites and no moments."]}}